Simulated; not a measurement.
{"formula": "ZnAlMoO4", "space_group": "Cmcm", "property": "magnetic ordering temperature, exchange couplings and magnons", "method": {"name": "r²SCAN linear response, with a classical Monte Carlo", "program": "The DFT code and UppASD 6.0.2", "known_error": "On insulators it came within a fifth of the measured ordering temperature for 10 of 16 in our first test, but within a quarter for only 3 of 11 in a second, where it gave 0.5 to 5 times the measured one."}, "notes": ["These values belong to the calculated collinear order, which may well not be the real one, and another order would have others.", "The spins are turned slightly, with all the electrons free to relax, and the energy is mapped on E = −Σ J e·e over pairs of unit vectors, so a positive J favours parallel spins.", "The response is on a k-mesh of 75 points, with 292 empty bands and a smearing of 0.05 eV.", "Moments on 4d and 5d elements, here Mo, often shrink when they're turned far, which this model leaves out. Of the insulators on which we first tested this response against measurement, only one had such spins.", "The response leaves out the U with which the crystal was relaxed.", "The model leaves out anisotropy, which can hold a collinear order against a small gain.", "The Curie–Weiss temperature is much rougher than an ordering temperature, and can have the wrong sign where couplings compete.", "A coupling's neighbours are the number of such pairs that an atom of its first site has, on average.", "With the same couplings, quantum spins S would have mean-field and Curie–Weiss temperatures (S + 1)/S times as large as these classical ones.", "The remaining notes are on the crystal's structure and ground state.", "The gap in r²SCAN+U may be too narrow, but a U on Mo or W can also open a gap in a crystal that is really a metal.", "r²SCAN+U can choose the wrong magnetic order, or give one to a crystal that really has none."], "caution": "Some of these results are doubtful; see the notes after them.", "structure": {"cell": {"a": 5.748, "b": 8.866, "c": 6.188}, "sites": [["Zn", "4c", 0, 0.3367, 0.25], ["Al", "4c", 0, 0.6504, 0.25], ["Mo", "4a", 0, 0, 0], ["O", "8f", 0, 0.2375, 0.5207], ["O", "8g", 0.235, 0.5151, 0.25]], "relaxed_in": "r²SCAN+U (U = 2.7 eV on Mo)", "starting_structure": "a calculated one from the Alexandria database"}, "values": {"neel_temperature_K": 124, "mean_field_temperature_K": 691, "curie_weiss_temperature_K": -593, "model_keeps_the_order": false, "magnon_bandwidth_meV": null, "mean_spins_with_what_they_induce_μB": {"Mo": 2.78}, "chief_couplings": [{"pair": "Mo–Mo", "distance_Å": 3.09, "neighbours": 2, "spins": "opposed", "J_meV": -79.5}, {"pair": "Mo–Mo", "distance_Å": 6.12, "neighbours": 8, "spins": "half opposed", "J_meV": -0.7}, {"pair": "Mo–Mo", "distance_Å": 6.19, "neighbours": 2, "spins": "parallel", "J_meV": 7.3}]}, "ground_state": {"method": "r²SCAN+U", "program": "dft", "energy_above_hull_meV_per_atom": 88, "magnetic_order": "antiferromagnetic"}, "notes_on_the_results": {"notes": ["In this calculation it is an insulator.", "All of one atom's couplings add up to: Mo +178 meV. In such a sum each counts as positive where it favours this order. The model fades them out between 7 and 14 Å, and each sum is of the faded ones, though the chief couplings are given whole. In the model, parallel spins lie 166 meV per spin above this order, with the structure held.", "Cooled in UppASD, the model ends in a spiral or canted state, 0.43 meV per spin below this order. That gain is 0.5% of the cooled state's energy. In that state the Mo–Mo pairs at 6.12 Å that are parallel in this order have a mean cosine of −0.44, and the Mo–Mo pairs at 6.12 Å that are opposed in this order have a mean cosine of −0.42.", "In a classical Monte Carlo (UppASD) the cooled state orders at 124 K, against 691 K in mean field. That state isn't the collinear order that was calculated, but is nearly level with it and has no net moment either, so its temperatures are taken for the crystal's. In one direction its order has next to no stiffness, since its layers or chains are hardly coupled or since couplings cancel, and a lone layer or chain of such spins never quite orders. So the Monte Carlo's figure is only an estimate: the temperature at which the order spreads across the finite sample that was simulated, or across one of its layers. Whether and where the real crystal orders would depend on its anisotropy and on quantum fluctuations, which are left out.", "The remaining notes are on the crystal's structure and ground state.", "A U works against bonds between atoms of Mo or W, and favours moments in their place. In this crystal, atoms of Mo or W have moments, and their polyhedra share edges or faces. Not all such neighbours really bond. But if these do, their moments, their couplings and the gap may be false, and a form with shorter bonds may be more stable. An oxide may also seem much more stable than it is: of 36 with such moments, the U lowered the energy above the hull in 28, and by over 100 meV per atom in 11."]}, "run_times": {"this_property": ["r²SCAN single point (28 atoms, 48 k-points, spin-polarised, light settings): 14 s on 16 vCPUs (AMD EPYC).", "r²SCAN single point with exchange couplings (28 atoms, 75 k-points, spin-polarised): 7.0 min on 16 vCPUs (AMD EPYC).", "UppASD, classical Heisenberg Monte Carlo temperature scan with the model's ground state (4 spins and 292 couplings per cell, supercells of some thousands of spins): 81 s on 16 vCPUs (AMD EPYC).", "Together these used 2.3 vCPU-hours."]}}